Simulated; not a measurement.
{"formula": "Mg3MnN4", "space_group": "Pmn2_1", "property": "magnetic ground state among collinear orders", "method": {"name": "r²SCAN", "program": "dft", "known_error": "On metals of V to Ni other than oxides and halides in our tests, it told rightly whether a magnet has a net moment or is an antiferromagnet in 82 of 96, made strong magnets' net moments 14% too large on average, and gave moments to 13 of 22 that have no magnetic order. Its competing phases and elements may have used any of our builds. Put on one zero, their energies agreed within 0.13 meV per atom in nine of ten, but about one magnetic run in fifty ended in another state."}, "notes": ["The moments are spins alone, and a site's is that within a sphere whose radius is about 0.4 of its atom's shortest bond.", "A label such as N2 counts that element's sites, in the structure's order.", "The polarisation is averaged over about 0.1 eV.", "r²SCAN can give a metal moments that are too large, or that the real one lacks, and can choose the wrong order."], "caution": "Some of these results are doubtful; see the notes after them.", "structure": {"cell": {"a": 6.526, "b": 5.679, "c": 5.161}, "sites": [["Mg", "2a", 0, 0.1509, 0], ["Mg", "4b", 0.2468, 0.3283, 0.4987], ["Mn", "2a", 0, 0.825, 0.4902], ["N", "2a", 0, 0.1156, 0.593], ["N", "2a", 0, 0.8205, 0.1586], ["N", "4b", 0.2215, 0.6819, 0.5949]], "relaxed_in": "r²SCAN", "starting_structure": "a calculated one from the Alexandria database"}, "values": {"magnetic_order": "ferromagnetic", "kind_of_order_is_decided_in_this_method": true, "net_moment_μB_per_formula_unit": 1.0, "magnetisation_T": 0.12, "site_moments_μB": {"Mn": 0.95, "N2": -0.03, "N3": -0.04}, "spin_polarisation_at_fermi_level_percent": 100, "whole_band_gap_of_the_insulating_spin_eV": 2.18, "list_of_orders": [{"order": "parallel spins", "energy_meV_per_magnetic_atom": 0}, {"order": "spins opposed in 1/4 of the Mn–Mn pairs at 4.61 Å, none at 5.68 Å and half at 6.53 Å", "energy_meV_per_magnetic_atom": 20}, {"order": "spins opposed in all of the Mn–Mn pairs at 4.61 Å, all at 5.68 Å and none at 6.53 Å", "energy_meV_per_magnetic_atom": 30}, {"order": "spins opposed in half of the Mn–Mn pairs at 4.61 Å, none at 5.68 Å and none at 6.53 Å", "energy_meV_per_magnetic_atom": 36}]}, "ground_state": {"method": "r²SCAN", "program": "dft", "energy_above_hull_meV_per_atom": 137}, "notes_on_the_results": {"notes": ["By their coarse meshes of k-points, the list's energies can be several meV off.", "This is the lowest state found from 17 collinear starts. The list's distances and energies, per Mn, are from rougher runs with fewer k-points, on the structure relaxed from parallel spins. With the two compared states relaxed and with the full k-points, the best other state of short period (spins opposed in all of the pairs at 4.61 Å, all at 5.68 Å and none at 6.53 Å) lies 29 meV per Mn higher. An order that turns over less often, as with two layers up and two down, or unevenly, as with one spin in four, lies closer to parallel spins, at +19.1 meV per Mn with the full k-points, but isn't counted as the best other state. The list leaves out further states, from +37 up.", "It is a half-metal, with its gap in the minority spin.", "Without a U, r²SCAN may turn an insulating nitride with moments into a metal: in our tests HSE06 opened a gap of over 0.3 eV in 12 of 40 such metals."]}}